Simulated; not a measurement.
{"formula": "KAgTcBr6", "space_group": "P-31c", "property": "electric field gradients and quadrupole couplings", "method": {"name": "r²SCAN+rVV10", "program": "dft", "known_error": "In our tests on 74 crystals, none a known magnet or with a U, 83 quadrupole couplings lay typically 10% from the measured ones, but small ones can be far off, and in four salts with nearly degenerate d orbitals Fe's Mössbauer splittings were mostly 1.6 to 3 times too large."}, "notes": ["The gradients are for atoms at rest. Vzz is the tensor's principal value of largest size. A coupling is the size of eQVzz/h, for the isotope's tabulated quadrupole moment Q (Stone, IAEA, INDC(NDS)-0833, 2021).", "The gradients are those of the magnetic state, whose order, uneven filling of the orbitals or slight distortion can give a site a gradient or an asymmetry that the structure's symmetry forbids. Where it makes a site's atoms differ, the largest is given. An NQR line leaves out the hyperfine field of that order, which would split it.", "The remaining notes are on the crystal's structure and ground state.", "Without a U, the gap in r²SCAN+rVV10 of a compound with moments on an open d shell can be several times too narrow.", "r²SCAN+rVV10 can choose the wrong magnetic order, or give one to a crystal that really has none."], "structure": {"cell": {"a": 7.091, "c": 13.104}, "sites": [["K", "2b", 0, 0, 0], ["Ag", "2c", "1/3", "2/3", 0.25], ["Tc", "2d", "2/3", "1/3", 0.25], ["Br", "12i", 0.0346, 0.3888, 0.6378]], "relaxed_in": "r²SCAN+rVV10", "starting_structure": "a calculated one from the Alexandria database"}, "values": {"sites": {"K": {"Vzz_1e21_V_per_m2": -0.25, "asymmetry": 0.04, "isotope": "39K", "quadrupole_coupling_size_MHz": 0.36, "highest_NQR_line_MHz": 0.18}, "Ag": {"Vzz_1e21_V_per_m2": 1.75, "asymmetry": 0.0}, "Tc": {"Vzz_1e21_V_per_m2": -0.2, "asymmetry": 0.01, "isotope": "99Tc", "quadrupole_coupling_size_MHz": 0.636, "highest_NQR_line_MHz": 0.106}, "Br": {"Vzz_1e21_V_per_m2": 31.5, "asymmetry": 0.31, "Vzz_axis": "towards a neighbouring Tc", "isotope": "79Br", "quadrupole_coupling_size_MHz": 235, "highest_NQR_line_MHz": 119}}}, "ground_state": {"method": "r²SCAN+rVV10", "program": "dft", "energy_above_hull_meV_per_atom": 56, "magnetic_order": "antiferromagnetic"}, "notes_on_the_results": {"notes": ["By Löwdin's projections, Br's p orbital along the axis of Vzz holds 1.62 electrons, and the two across it 1.90 each on average. These counts move charge from anions to cations, so they compare only between sites with like neighbours, and to about 0.03 electron. In our tests such counts followed large changes of a gradient, but not always those of about 10%."]}, "run_times": {"this_property": ["r²SCAN+rVV10 single point with electric field gradients (36 atoms, 54 k-points, spin-polarised): 46 s on 16 vCPUs (AMD EPYC).", "r²SCAN+rVV10 single point (36 atoms, 54 k-points, spin-polarised): 2.2 min on 16 vCPUs (Intel Xeon).", "Together these used 48 vCPU-minutes."]}}